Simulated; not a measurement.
{"title": "Infrared bands of the groups that end hydroxylated β-Ga₂O₃(010), with 5.8 terminal OH and 5.8 bridging OH per nm²", "sort": "a face's ending", "surface": "hydroxylated β-Ga₂O₃(010), with 5.8 terminal OH and 5.8 bridging OH per nm²", "series": [{"series": "faces that are ended with OH", "what_changes": "the surface", "here": "hydroxylated β-Ga₂O₃(010), with 5.8 terminal OH and 5.8 bridging OH per nm²"}], "method": {"structures": "The slab was cut from the bulk crystal, with 6 planes, of which the lowest 2 are held. Water was split on it, at places that were sought with the learned potential PET-MAD and ranked in r²SCAN+rVV10. Its back has the same ending, which is held too. r²SCAN+rVV10 in our DFT code relaxed the slab. The periodic cell is 11.59 by 12.21 Å at 104°, with about 10 Å of vacuum along z. For this record each method relaxed all but the 64 held atoms again, in that same cell, by our quasi-Newton optimiser on VASP's forces, to 0.015 eV/Å unless a doubt says otherwise.", "dft": "Plane-wave PAW DFT in VASP 6.6.1, with a cutoff of 520 eV, the Γ point alone, Gaussian smearing of 0.01 eV, a dipole correction, and no spin unless a note says so. A value is r²SCAN+rVV10's unless it names another method.", "vibrations": "Each method's force constants are from central differences of its forces, at ±0.03 Å, or ±0.015 Å for an H on C, N, O, F or another H. Only the atoms whose positions are listed move: the top's ending groups, and usually the atoms that hold them. The others are held in place, and atoms that a translation of the slab relates share their constants.", "bands": "A band gathers nearby modes with one assignment, and gives their summed intensity and their mean wavenumber, weighted by the intensities of r²SCAN+rVV10's modes. Another method's modes, and those with every moving H replaced by D, are matched by overlap, and left out where that is poor. Modes under 300 cm⁻¹ aren't given, nor the slab's own, nor most that are dark because like groups move out of phase. A band's coupling is the kinetic energy that the held neighbours would have as free masses, as a share of its own. It's stated from 4%, where the band is less sure, and the band is left out from 8%, or from 30% for a ligand's own motion. Some that are given still lie among the slab's own phonons, and would mix with them.", "assignments": "Our code makes the assignments, by each bond's share of the potential energy and the bends' kinetic energies. Shares are rough for bends, and for bonds in a ring or a bridge, so a name with a share under half is unsure too. “On” lists a group's bonded neighbours, and a dash says nothing of a bond's order. Symmetric and antisymmetric compare a bridge's bonds to like atoms, and otherwise the like bonds of the atom that is named first. A skeletal bend changes the directions of the named atom's bonds to heavy atoms. Its share is scaled down above 1100 cm⁻¹, where such motion is mostly recoil. A group is called hydrogen-bonded if its H points towards a C, N, O or F within 2.2 Å, and weakly so within 2.6 Å. Those limits are 2.3 and 2.9 Å for a heavier chalcogen or halogen, and 1.8 and 2.05 Å for a hydride. A force constant is the Cartesian one between the bond's two atoms, along the bond, and not a valence one.", "intensities": "An intensity is the usual double-harmonic one, per mole of cells, for only the named directions of the field. The normal one is from the slope of the whole cell's dipole, so it includes the slab's screening, and is that for a field in the vacuum. The in-plane one sums both directions, from PBEsol's Born charges by perturbation theory, with no dipole correction. These are rough on so few k-points, and what their sum misses zero by is taken off the slab's own heavy atoms. ", "anharmonicity": "“With anharmonicity” is an estimate for stretches of H, which takes each bond as a Morse oscillator whose exponent is from DFT's forces at ±0.06 Å, with one exponent for all of a carbon's H. It's rough for hydrogen-bonded groups."}, "known_errors": ["Against 27 measured bands of groups on oxides and nitrides, mostly as powders or films, r²SCAN+rVV10's wavenumbers (with anharmonicity for stretches of H, and otherwise harmonic) are a median 1.5% off, or 27 cm⁻¹, with 11 too high. 25 are within 6%, and the worst is 9% off. Of 24 differences of 20 cm⁻¹ or more between like bands, 19 have the right sign, and their median error is 60%. 2 more measured bands couldn't be matched with a calculated one. 1 hadn't finished, and couldn't turn the verdict. That missed our marks, which were a median of 2.5%, nine in ten within 6%, four signs in five, and differences to 50%.", "Intensities weren't checked on surfaces. In 21 measured bands of 8 small gases, r²SCAN+rVV10's are a median 18% off, and lie between 0.7 and 1.6 times the measured ones, which are themselves unsure by 10 to 20%.", "On 10 structures, letting one more shell of atoms move moved the bands above 1200 cm⁻¹ by a median of under 0.1% (at most 0.9%), and moved or split the lower ones by a median 0.7% (at most 7.4%). The former's intensities of over 10 km/mol changed by a median of under 1% (at most 87%).", "On 10 structures, a cutoff of 800 eV with finer grids (or on a metal a finer k-mesh and semicore shells) moved the bands above 1200 cm⁻¹ by a median 0.4% (at most 0.9%), and moved or split the lower ones by a median 0.2% (at most 2.1%). The former's intensities of over 10 km/mol changed by a median 3% (at most 25%).", "Wavenumbers are unscaled, and are for this one structure at rest, with its periodic images moving in phase. Overtones, Fermi resonances, line widths, temperature, other conformers and sites, and coupling to groups that are held are all left out."], "doubts": ["Some of these results are doubtful; see the notes after them."], "on_this_surface": {"moving_atoms": "Ga₈H₁₆O₁₆", "modes_given": "60 of 120", "bands": [{"assignment": "O–H stretch of OH on Ga", "at": "O153 O154 O155 O156", "modes": 4, "harmonic_per_cm": {"r²SCAN+rVV10": 3800, "rev-vdW-DF2": 3666, "PBEsol": 3633}, "range_per_cm": [3796, 3818], "by_field_per_cm": {"normal": 3815, "in_plane": 3796}, "with_anharmonicity_per_cm": 3612, "harmonic_with_D_per_cm": 2766, "normal_intensity_km_per_mol": {"r²SCAN+rVV10": 61, "rev-vdW-DF2": 57, "PBEsol": 62}, "in_plane_intensity_km_per_mol": {"PBEsol": 350}, "bond_Å": {"r²SCAN+rVV10": 0.962, "rev-vdW-DF2": 0.973, "PBEsol": 0.974}, "force_constant_eV_per_Å2": 50.0}, {"assignment": "O–H stretch of weakly hydrogen-bonded OH on Ga", "at": "O159 O160", "modes": 2, "harmonic_per_cm": {"r²SCAN+rVV10": 3729, "rev-vdW-DF2": 3600, "PBEsol": 3654}, "with_anharmonicity_per_cm": 3535, "harmonic_with_D_per_cm": 2714, "normal_intensity_km_per_mol": {"r²SCAN+rVV10": 11, "rev-vdW-DF2": 10, "PBEsol": 10}, "in_plane_intensity_km_per_mol": {"PBEsol": 230}, "bond_Å": {"r²SCAN+rVV10": 0.966, "rev-vdW-DF2": 0.977, "PBEsol": 0.975}, "force_constant_eV_per_Å2": 47.9, "hydrogen_bond": "2.25 Å from H to O"}, {"assignment": "O–H stretch of hydrogen-bonded OH on Ga", "at": "O157 O158", "modes": 2, "harmonic_per_cm": {"r²SCAN+rVV10": 3555, "rev-vdW-DF2": 3391, "PBEsol": 3252}, "range_per_cm": [3555, 3561], "with_anharmonicity_per_cm": 3339, "harmonic_with_D_per_cm": 2588, "normal_intensity_km_per_mol": {"r²SCAN+rVV10": 24, "rev-vdW-DF2": 22, "PBEsol": 21}, "in_plane_intensity_km_per_mol": {"PBEsol": 2000}, "bond_Å": {"r²SCAN+rVV10": 0.975, "rev-vdW-DF2": 0.988, "PBEsol": 0.997}, "force_constant_eV_per_Å2": 43.8, "hydrogen_bond": "1.91 Å from H to O"}, {"assignment": "O–H stretch of hydrogen-bonded OH on two Ga", "at": "O133 O134", "modes": 2, "harmonic_per_cm": {"r²SCAN+rVV10": 3519, "rev-vdW-DF2": 3350, "PBEsol": 3192}, "with_anharmonicity_per_cm": 3296, "harmonic_with_D_per_cm": 2563, "normal_intensity_km_per_mol": {"r²SCAN+rVV10": 61, "rev-vdW-DF2": 64, "PBEsol": 95}, "in_plane_intensity_km_per_mol": {"PBEsol": 1800}, "bond_Å": {"r²SCAN+rVV10": 0.976, "rev-vdW-DF2": 0.99, "PBEsol": 1.0}, "force_constant_eV_per_Å2": 42.6, "hydrogen_bond": "1.89 Å from H to O"}, {"assignment": "O–H stretch of hydrogen-bonded OH on two Ga", "at": "O139 O140", "modes": 2, "harmonic_per_cm": {"r²SCAN+rVV10": 3301, "rev-vdW-DF2": 3122, "PBEsol": 2756}, "with_anharmonicity_per_cm": 3054, "harmonic_with_D_per_cm": 2405, "normal_intensity_km_per_mol": {"r²SCAN+rVV10": 130, "rev-vdW-DF2": 120, "PBEsol": 150}, "in_plane_intensity_km_per_mol": {"PBEsol": 3400}, "bond_Å": {"r²SCAN+rVV10": 0.99, "rev-vdW-DF2": 1.004, "PBEsol": 1.027}, "force_constant_eV_per_Å2": 37.7, "hydrogen_bond": "1.87 Å from H to O"}, {"assignment": "O–H stretch of hydrogen-bonded OH on two Ga", "at": "O135 O136", "modes": 2, "harmonic_per_cm": {"r²SCAN+rVV10": 3262, "rev-vdW-DF2": 3053, "PBEsol": 2926}, "with_anharmonicity_per_cm": 2997, "harmonic_with_D_per_cm": 2378, "normal_intensity_km_per_mol": {"r²SCAN+rVV10": 110, "rev-vdW-DF2": 120, "PBEsol": 150}, "in_plane_intensity_km_per_mol": {"PBEsol": 3200}, "bond_Å": {"r²SCAN+rVV10": 0.989, "rev-vdW-DF2": 1.006, "PBEsol": 1.015}, "force_constant_eV_per_Å2": 37.0, "hydrogen_bond": "1.75 Å from H to O"}, {"assignment": "O–H stretch of hydrogen-bonded OH on two Ga", "at": "O137 O138", "modes": 2, "harmonic_per_cm": {"r²SCAN+rVV10": 2932, "rev-vdW-DF2": 2697, "PBEsol": 2264}, "with_anharmonicity_per_cm": 2597, "harmonic_with_D_per_cm": 2143, "normal_intensity_km_per_mol": {"r²SCAN+rVV10": 200, "rev-vdW-DF2": 210, "PBEsol": 270}, "in_plane_intensity_km_per_mol": {"PBEsol": 5300}, "bond_Å": {"r²SCAN+rVV10": 1.008, "rev-vdW-DF2": 1.027, "PBEsol": 1.06}, "force_constant_eV_per_Å2": 30.8, "hydrogen_bond": "1.65 Å from H to O"}, {"assignment": "bend of OH on two Ga", "at": "O137 O138", "modes": 2, "harmonic_per_cm": {"r²SCAN+rVV10": 1235, "rev-vdW-DF2": 1237, "PBEsol": 1298}, "harmonic_with_D_per_cm": 913, "normal_intensity_km_per_mol": {"r²SCAN+rVV10": 0.1, "rev-vdW-DF2": 0.0, "PBEsol": 5.1}, "in_plane_intensity_km_per_mol": {"PBEsol": 680}}, {"assignment": "bend of OH on two Ga", "at": "O135 O136 O139 O140", "modes": 4, "harmonic_per_cm": {"r²SCAN+rVV10": 1166, "rev-vdW-DF2": 1175, "PBEsol": 1216}, "range_per_cm": [1160, 1187], "by_field_per_cm": {"normal": 1182, "in_plane": 1165}, "harmonic_with_D_per_cm": 867, "normal_intensity_km_per_mol": {"r²SCAN+rVV10": 13, "rev-vdW-DF2": 9.9, "PBEsol": 11}, "in_plane_intensity_km_per_mol": {"PBEsol": 930}}, {"assignment": "bend of OH on two Ga", "at": "O133 O134", "modes": 2, "harmonic_per_cm": {"r²SCAN+rVV10": 1099, "rev-vdW-DF2": 1091, "PBEsol": 1129}, "range_per_cm": [1099, 1105], "harmonic_with_D_per_cm": 827, "normal_intensity_km_per_mol": {"r²SCAN+rVV10": 27, "rev-vdW-DF2": 21, "PBEsol": 24}, "in_plane_intensity_km_per_mol": {"PBEsol": 350}}, {"assignment": "bend of OH on two Ga", "at": "O137 O138", "share_percent": 74, "mixed_with": "bend of OH on Ga (21%)", "modes": 2, "harmonic_per_cm": {"r²SCAN+rVV10": 1034, "rev-vdW-DF2": 1052, "PBEsol": 1163}, "range_per_cm": [1028, 1034], "harmonic_with_D_per_cm": 760, "normal_intensity_km_per_mol": {"r²SCAN+rVV10": 73, "rev-vdW-DF2": 18, "PBEsol": 3.0}, "in_plane_intensity_km_per_mol": {"PBEsol": 120}}, {"assignment": "bend of OH on Ga", "at": "O157 O158", "modes": 2, "harmonic_per_cm": {"r²SCAN+rVV10": 1027, "rev-vdW-DF2": 1026}, "range_per_cm": [1017, 1027], "harmonic_with_D_per_cm": 749, "normal_intensity_km_per_mol": {"r²SCAN+rVV10": 39, "rev-vdW-DF2": 75}}, {"assignment": "bend of OH on Ga", "at": "O159 O160", "modes": 2, "harmonic_per_cm": {"r²SCAN+rVV10": 946, "rev-vdW-DF2": 945, "PBEsol": 932}, "range_per_cm": [946, 952], "harmonic_with_D_per_cm": 718, "normal_intensity_km_per_mol": {"r²SCAN+rVV10": 47, "rev-vdW-DF2": 49, "PBEsol": 88}, "in_plane_intensity_km_per_mol": {"PBEsol": 150}}, {"assignment": "bend of OH on Ga", "at": "O155 O156", "share_percent": 71, "mixed_with": "bend of OH on two Ga (24%)", "modes": 1, "harmonic_per_cm": {"r²SCAN+rVV10": 864, "rev-vdW-DF2": 868, "PBEsol": 912}, "harmonic_with_D_per_cm": 652, "normal_intensity_km_per_mol": {"r²SCAN+rVV10": 23, "rev-vdW-DF2": 10, "PBEsol": 0.4}, "in_plane_intensity_km_per_mol": {"PBEsol": 340}}, {"assignment": "bend of OH on two Ga", "at": "O135 O136 O139 O140", "share_percent": 68, "mixed_with": "bend of OH on Ga (26%)", "modes": 5, "harmonic_per_cm": {"r²SCAN+rVV10": 848, "rev-vdW-DF2": 868, "PBEsol": 957}, "range_per_cm": [821, 871], "by_field_per_cm": {"normal": 836, "in_plane": 848}, "harmonic_with_D_per_cm": 615, "normal_intensity_km_per_mol": {"r²SCAN+rVV10": 27, "rev-vdW-DF2": 32, "PBEsol": 51}, "in_plane_intensity_km_per_mol": {"PBEsol": 580}}, {"assignment": "bend of OH on Ga", "at": "O153 O154", "mixed_with": "bend of OH on two Ga (17%)", "modes": 2, "harmonic_per_cm": {"r²SCAN+rVV10": 784, "rev-vdW-DF2": 779, "PBEsol": 733}, "range_per_cm": [784, 792], "harmonic_with_D_per_cm": 586, "normal_intensity_km_per_mol": {"r²SCAN+rVV10": 9.0, "rev-vdW-DF2": 12, "PBEsol": 0.7}, "in_plane_intensity_km_per_mol": {"PBEsol": 78}}, {"assignment": "torsion of OH on Ga", "at": "O157 O158", "share_percent": 70, "modes": 2, "harmonic_per_cm": {"r²SCAN+rVV10": 695, "rev-vdW-DF2": 707, "PBEsol": 789}, "range_per_cm": [695, 701], "harmonic_with_D_per_cm": 499, "normal_intensity_km_per_mol": {"r²SCAN+rVV10": 24, "rev-vdW-DF2": 10, "PBEsol": 1.2}, "in_plane_intensity_km_per_mol": {"PBEsol": 20}}, {"assignment": "Ga–O stretch of OH on Ga", "at": "O157 O158 O159 O160", "modes": 4, "harmonic_per_cm": {"r²SCAN+rVV10": 658, "rev-vdW-DF2": 626, "PBEsol": 631}, "range_per_cm": [647, 665], "by_field_per_cm": {"normal": 664, "in_plane": 655}, "harmonic_with_D_per_cm": 646, "normal_intensity_km_per_mol": {"r²SCAN+rVV10": 75, "rev-vdW-DF2": 67, "PBEsol": 71}, "in_plane_intensity_km_per_mol": {"PBEsol": 120}, "bond_Å": {"r²SCAN+rVV10": 1.808, "rev-vdW-DF2": 1.821, "PBEsol": 1.813}, "force_constant_eV_per_Å2": 17.9}, {"assignment": "bend of OH on two Ga", "at": "O133 O134", "share_percent": 56, "mixed_with": "Ga–O stretch of OH on Ga (17%)", "modes": 2, "harmonic_per_cm": {"r²SCAN+rVV10": 635, "rev-vdW-DF2": 663}, "normal_intensity_km_per_mol": {"r²SCAN+rVV10": 0.1, "rev-vdW-DF2": 7.2}}, {"assignment": "antisymmetric Ga–O stretch of OH on two Ga", "at": "O133 O134 O135 O136 O137 O138 O139 O140", "mixed_with": "Ga–O stretch of OH on Ga (12%)", "coupling_percent": 5, "modes": 8, "harmonic_per_cm": {"r²SCAN+rVV10": 591, "rev-vdW-DF2": 568, "PBEsol": 574}, "range_per_cm": [571, 615], "by_field_per_cm": {"normal": 584, "in_plane": 591}, "harmonic_with_D_per_cm": 569, "normal_intensity_km_per_mol": {"r²SCAN+rVV10": 16, "rev-vdW-DF2": 11, "PBEsol": 14}, "in_plane_intensity_km_per_mol": {"PBEsol": 1400}, "bond_Å": {"r²SCAN+rVV10": 1.892, "rev-vdW-DF2": 1.901, "PBEsol": 1.889}, "force_constant_eV_per_Å2": 10.2}, {"assignment": "Ga–O stretch of OH on Ga", "at": "O155 O156", "share_percent": 65, "mixed_with": "antisymmetric Ga–O stretch of OH on two Ga (28%)", "coupling_percent": 5, "modes": 2, "harmonic_per_cm": {"r²SCAN+rVV10": 548, "rev-vdW-DF2": 516}, "harmonic_with_D_per_cm": 526, "normal_intensity_km_per_mol": {"r²SCAN+rVV10": 46, "rev-vdW-DF2": 40}, "bond_Å": {"r²SCAN+rVV10": 1.87, "rev-vdW-DF2": 1.889, "PBEsol": 1.89}, "force_constant_eV_per_Å2": 12.6}, {"assignment": "Ga–O stretch of OH on Ga", "at": "O153 O154", "share_percent": 75, "mixed_with": "antisymmetric Ga–O stretch of OH on two Ga (17%)", "modes": 2, "harmonic_per_cm": {"r²SCAN+rVV10": 504, "rev-vdW-DF2": 471, "PBEsol": 458}, "harmonic_with_D_per_cm": 492, "normal_intensity_km_per_mol": {"r²SCAN+rVV10": 8.7, "rev-vdW-DF2": 5.4, "PBEsol": 6.2}, "in_plane_intensity_km_per_mol": {"PBEsol": 210}, "bond_Å": {"r²SCAN+rVV10": 1.9, "rev-vdW-DF2": 1.924, "PBEsol": 1.927}, "force_constant_eV_per_Å2": 10.4}, {"assignment": "torsion of OH on Ga", "at": "O159 O160", "share_percent": 60, "mixed_with": "Ga–O stretch of OH on two Ga (18%)", "coupling_percent": 5, "modes": 2, "harmonic_per_cm": {"r²SCAN+rVV10": 441, "rev-vdW-DF2": 423}, "normal_intensity_km_per_mol": {"r²SCAN+rVV10": 3.0, "rev-vdW-DF2": 1.7}}], "strongest_left_out_for_their_coupling": ["Ga–O stretch of OH on two Ga", "symmetric Ga–O stretch of OH on two Ga", "skeletal bend at Ga on five O"], "agreement": "rev-vdW-DF2's wavenumbers lie a mean 2.2% below r²SCAN+rVV10's, and it agrees on the order of 48 of 49 pairs of bands 20 to 200 cm⁻¹ apart. PBEsol's wavenumbers lie a mean 2.2% below r²SCAN+rVV10's, and it agrees on the order of 25 of 30 pairs of bands 20 to 200 cm⁻¹ apart.", "positions_Å": "Ga125 3.22 4.00 14.29; Ga126 -2.58 4.00 14.29; Ga127 -3.18 -4.01 14.30; Ga128 2.62 -4.01 14.30; O133 0.03 1.97 14.42; O134 5.82 1.97 14.42; O135 -2.77 -5.91 14.39; O136 3.03 -5.91 14.39; O137 2.86 5.89 14.46; O138 -2.94 5.89 14.46; O139 -5.95 -1.97 14.53; O140 -0.15 -1.97 14.53; Ga141 4.21 1.02 14.60; Ga142 -1.58 1.02 14.60; Ga143 1.50 -1.06 14.59; Ga144 -4.29 -1.06 14.59; H145 5.76 2.75 15.01; H146 -0.03 2.75 15.01; H147 -3.23 -6.40 15.11; H148 2.57 -6.40 15.11; H149 3.40 6.41 15.14; H150 -2.40 6.40 15.14; H151 -6.48 -1.55 15.24; H152 -0.68 -1.55 15.24; O153 4.55 4.05 15.65; O154 -1.25 4.04 15.65; O155 -4.24 -4.35 15.80; O156 1.55 -4.35 15.80; O157 4.44 -0.02 16.07; O158 -1.36 -0.02 16.07; O159 1.67 -0.32 16.23; O160 -4.13 -0.32 16.23; H161 -4.64 -3.56 16.20; H162 1.16 -3.56 16.20; H163 3.56 -0.17 16.47; H164 -2.24 -0.17 16.47; H165 -4.96 0.08 16.52; H166 0.84 0.08 16.52; H167 4.24 4.04 16.56; H168 -1.56 4.04 16.56"}, "notes_on_the_results": {"doubts": ["r²SCAN+rVV10's force constants on this surface are noisy, as two that should be equal differ by 0.7 eV/Å²."]}, "run_times": ["r²SCAN+rVV10 relaxation in VASP, after a rough warm-up in PBEsol (168 atoms): 3,160 s on 32 vCPUs (Intel Xeon).", "r²SCAN+rVV10 force constants and dipole derivatives by finite differences in VASP, after a rough warm-up in PBEsol, 5 runs (168 atoms): 8,223 to 9,851 s each on 32 vCPUs (AMD EPYC).", "rev-vdW-DF2 relaxation in VASP, after a rough warm-up in PBEsol (168 atoms): 1,717 s on 32 vCPUs (AMD EPYC).", "rev-vdW-DF2 force constants and dipole derivatives by finite differences in VASP, after a rough warm-up in PBEsol, 5 runs (168 atoms): 3,303 to 7,342 s each on 32 vCPUs (AMD EPYC, Intel Xeon).", "PBEsol relaxation in VASP, after a rough warm-up in PBEsol (168 atoms): 1,653 s on 32 vCPUs (AMD EPYC).", "PBEsol force constants and dipole derivatives by finite differences in VASP, after a rough warm-up in PBEsol, 5 runs (168 atoms): 1,967 to 2,307 s each on 32 vCPUs (AMD EPYC).", "PBEsol Born charges by perturbation theory in VASP, after a rough warm-up in PBEsol (168 atoms): 8,547 s on 32 vCPUs (AMD EPYC)."]}